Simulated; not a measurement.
{"formula": "K2Li2NpTe4", "space_group": "C2/m", "property": "band gap", "method": {"name": "HSE06, without phonons or spin–orbit coupling", "program": "dft", "known_error": "We have no test on such magnets, and in our tests on four magnetic dioxides of actinides HSE06 missed the measured gap by 0.3 eV on average."}, "notes": ["Whether the gap is direct is judged in the zone of the magnetic cell, which is twice as large as the crystal's primitive cell and folds its bands.", "Spin–orbit coupling, which is left out, splits a partly filled f shell, and may change this gap markedly.", "The remaining notes are on the crystal's structure and ground state.", "A partly filled 5f shell has several states in r²SCAN, and a calculation can end in one that is up to 0.1 eV per atom above the lowest, with another gap and another ranking of the magnetic orders.", "The ground state's moments on neptunium are the spins alone, without the orbital moments that spin–orbit coupling brings. The real moments on neptunium, and their order, may be quite different, or they may vanish.", "r²SCAN+rVV10 can choose the wrong magnetic order, or give one to a crystal that really has none."], "structure": {"cell": {"a": 16.344, "b": 4.51, "c": 8.254, "beta": 110.6}, "sites": [["K", "4i", 0.1368, 0, 0.564], ["Li", "4i", 0.3165, 0, 0.01], ["Np", "2a", 0, 0, 0], ["Te", "4i", 0.198, 0, 0.1875], ["Te", "4i", 0.485, 0, 0.2429]], "relaxed_in": "r²SCAN+rVV10", "starting_structure": "a calculated one from the Alexandria database"}, "values": {"band_gap_eV": 1.44, "gap_type": "indirect", "least_direct_gap_eV": 1.51, "band_gap_with_spin_orbit_eV": null}, "ground_state": {"method": "r²SCAN+rVV10", "program": "dft", "energy_above_hull_meV_per_atom": 0, "band_gap_eV": 0.89, "band_gap_with_spin_orbit_eV": 0.74, "magnetic_order": "antiferromagnetic"}, "notes_on_the_results": {"notes": ["HSE06 with spin–orbit coupling isn't set up here for magnets. The change that the coupling makes in r²SCAN+rVV10 would leave a gap of 1.28 eV, but what it does to this partly filled shell there needn't hold in HSE06."]}, "run_times": {"this_property": ["HSE06 single point with band energies (18 atoms, 18 k-points, bands at 10 k-points, spin-polarised): 29 min on 32 vCPUs (Intel Xeon).", "PBEsol+U single point, 2 runs (18 atoms, 8 k-points, spin-polarised): 34 s to 13 min each on 4 vCPUs (Intel Xeon).", "PBEsol+U search for the lowest filling of the orbitals (18 atoms, 8 k-points, spin-polarised, light settings): 11 min on 4 vCPUs (Intel Xeon).", "HSE06 single point with band energies, with its SCF unconverged, 2 runs (18 atoms, 18 k-points, bands at 10 k-points, spin-polarised): 3.7 to 5.1 min each on 32 vCPUs (Intel Xeon).", "Together these used 22 vCPU-hours."]}}